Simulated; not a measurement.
{"series": "surface segregation, as the crystal changes (dopant: In; face: (001)-2×1; cover: Cl)", "what_changes": "the crystal", "about": "These values are gathered from the members' own records, and the series may have further members that aren't given here. A pair of members is compared in the methods that have both. The methods disagree on it if two put it in opposite orders, each by more than any stated margin, and it's otherwise too close to tell if one is within that margin. Signs are counted likewise. A percentage is null where the mean size is within the margin. Agreement between methods doesn't show that they're right.", "quantities": [{"quantity": "the segregation energy from a deep layer to the lowest site in the outermost layer of the atoms that it replaces, with any cover left in place, in eV", "methods_and_checks": ["Plane-wave PAW DFT on slabs in the DFT code, with no zero-point terms. The structures were relaxed with r²SCAN+rVV10, and any other method is a single point on those. This sort of step missed our check against measurements. Against 6 measured segregation enthalpies on Si(001) and Ge(001), r²SCAN+rVV10 was off by 0.29 eV on average (53% of their mean size), and too low in 4. On the same structures the error was 0.30 eV (53%) in HSE06-D3(BJ), 0.26 eV (47%) in rev-vdW-DF2, 0.28 eV (51%) in RPBE. Of 9 differences over 0.3 eV between those cases, r²SCAN+rVV10 had the right sign in 8, and was off by 0.39 eV (72%) on average. The references are all one laboratory's, from growth that may not have reached equilibrium, and no compound was checked. RPBE has no dispersion term, so can put a state that dispersion binds, as it does a large adsorbed molecule, far too high. The methods' agreement is therefore also counted without it. "], "members": [{"member": "Ge, in a cell of four dimers", "r²SCAN+rVV10": -0.57, "HSE06-D3(BJ)": -0.53, "rev-vdW-DF2": -0.55, "RPBE": -0.59}, {"member": "Si", "note": "The program warned of one of its states in HSE06-D3(BJ).", "r²SCAN+rVV10": -0.53, "HSE06-D3(BJ)": -0.48, "rev-vdW-DF2": -0.53, "RPBE": -0.61}], "agreement": {"margin": 0.03, "all methods but RPBE": {"on_each_member's_sign": {"agree": 2, "disagree": 0}, "on_each_pair's_order": {"agree": 0, "disagree": 0, "too_close_to_tell": 1}}, "all methods": {"on_each_member's_sign": {"agree": 2, "disagree": 0}, "on_each_pair's_order": {"agree": 0, "disagree": 0, "too_close_to_tell": 1}}, "HSE06-D3(BJ) against r²SCAN+rVV10": {"on_each_member's_sign": {"agree": 2, "disagree": 0}, "on_each_pair's_order": {"agree": 1, "disagree": 0}, "mean_difference": 0.045, "mean_absolute_difference_as_percent_of_the_mean_size": 8.2, "mean_absolute_difference_in_changes_between_members_as_percent_of_their_mean_size": 25.0}, "rev-vdW-DF2 against r²SCAN+rVV10": {"on_each_member's_sign": {"agree": 2, "disagree": 0}, "on_each_pair's_order": {"agree": 0, "disagree": 0, "too_close_to_tell": 1}, "mean_difference": 0.01, "mean_absolute_difference_as_percent_of_the_mean_size": 1.8, "mean_absolute_difference_in_changes_between_members_as_percent_of_their_mean_size": 50.0}, "RPBE against r²SCAN+rVV10": {"on_each_member's_sign": {"agree": 2, "disagree": 0}, "on_each_pair's_order": {"agree": 0, "disagree": 0, "too_close_to_tell": 1}, "mean_difference": -0.05, "mean_absolute_difference_as_percent_of_the_mean_size": 9.1, "mean_absolute_difference_in_changes_between_members_as_percent_of_their_mean_size": 150.0}}}, {"quantity": "the segregation energy from a deep layer to the lowest site in the second outermost layer of the atoms that it replaces, with any cover left in place, in eV", "methods_and_checks": ["Plane-wave PAW DFT on slabs in the DFT code, with no zero-point terms. The structures were relaxed with r²SCAN+rVV10, and any other method is a single point on those. This sort of step missed our check against measurements. Against 6 measured segregation enthalpies on Si(001) and Ge(001), r²SCAN+rVV10 was off by 0.29 eV on average (53% of their mean size), and too low in 4. On the same structures the error was 0.30 eV (53%) in HSE06-D3(BJ), 0.26 eV (47%) in rev-vdW-DF2, 0.28 eV (51%) in RPBE. Of 9 differences over 0.3 eV between those cases, r²SCAN+rVV10 had the right sign in 8, and was off by 0.39 eV (72%) on average. The references are all one laboratory's, from growth that may not have reached equilibrium, and no compound was checked. RPBE has no dispersion term, so can put a state that dispersion binds, as it does a large adsorbed molecule, far too high. The methods' agreement is therefore also counted without it. "], "members": [{"member": "Ge, in a cell of four dimers", "r²SCAN+rVV10": -0.07, "HSE06-D3(BJ)": -0.06, "rev-vdW-DF2": -0.07, "RPBE": -0.05}, {"member": "Si", "note": "The program warned of one of its states in HSE06-D3(BJ).", "r²SCAN+rVV10": -0.17, "HSE06-D3(BJ)": -0.15, "rev-vdW-DF2": -0.2, "RPBE": -0.19}], "agreement": {"margin": 0.03, "all methods but RPBE": {"on_each_member's_sign": {"agree": 2, "disagree": 0}, "on_each_pair's_order": {"agree": 1, "disagree": 0}}, "all methods": {"on_each_member's_sign": {"agree": 2, "disagree": 0}, "on_each_pair's_order": {"agree": 1, "disagree": 0}}, "HSE06-D3(BJ) against r²SCAN+rVV10": {"on_each_member's_sign": {"agree": 2, "disagree": 0}, "on_each_pair's_order": {"agree": 1, "disagree": 0}, "mean_difference": 0.015, "mean_absolute_difference_as_percent_of_the_mean_size": 12.5, "mean_absolute_difference_in_changes_between_members_as_percent_of_their_mean_size": 10.0}, "rev-vdW-DF2 against r²SCAN+rVV10": {"on_each_member's_sign": {"agree": 2, "disagree": 0}, "on_each_pair's_order": {"agree": 1, "disagree": 0}, "mean_difference": -0.015, "mean_absolute_difference_as_percent_of_the_mean_size": 12.5, "mean_absolute_difference_in_changes_between_members_as_percent_of_their_mean_size": 30.0}, "RPBE against r²SCAN+rVV10": {"on_each_member's_sign": {"agree": 2, "disagree": 0}, "on_each_pair's_order": {"agree": 1, "disagree": 0}, "mean_difference": 0.0, "mean_absolute_difference_as_percent_of_the_mean_size": 16.7, "mean_absolute_difference_in_changes_between_members_as_percent_of_their_mean_size": 40.0}}}, {"quantity": "the segregation energy from a deep layer to a bare top site, whose covering atom goes to the gas as half a molecule, in eV", "methods_and_checks": ["Plane-wave PAW DFT on slabs in the DFT code, with no zero-point terms. The structures were relaxed with r²SCAN+rVV10, and any other method is a single point on those. This sort of step missed our check against measurements. Against 6 measured segregation enthalpies on Si(001) and Ge(001), r²SCAN+rVV10 was off by 0.29 eV on average (53% of their mean size), and too low in 4. On the same structures the error was 0.30 eV (53%) in HSE06-D3(BJ), 0.26 eV (47%) in rev-vdW-DF2, 0.28 eV (51%) in RPBE. Of 9 differences over 0.3 eV between those cases, r²SCAN+rVV10 had the right sign in 8, and was off by 0.39 eV (72%) on average. The references are all one laboratory's, from growth that may not have reached equilibrium, and no compound was checked. RPBE has no dispersion term, so can put a state that dispersion binds, as it does a large adsorbed molecule, far too high. The methods' agreement is therefore also counted without it. "], "members": [{"member": "Ge, in a cell of four dimers", "r²SCAN+rVV10": 1.35, "HSE06-D3(BJ)": 1.12, "rev-vdW-DF2": 1.36, "RPBE": 1.13}, {"member": "Si", "r²SCAN+rVV10": 1.09, "HSE06-D3(BJ)": 0.93, "rev-vdW-DF2": 0.97, "RPBE": 0.65}], "agreement": {"margin": 0.03, "all methods but RPBE": {"on_each_member's_sign": {"agree": 2, "disagree": 0}, "on_each_pair's_order": {"agree": 1, "disagree": 0}}, "all methods": {"on_each_member's_sign": {"agree": 2, "disagree": 0}, "on_each_pair's_order": {"agree": 1, "disagree": 0}}, "HSE06-D3(BJ) against r²SCAN+rVV10": {"on_each_member's_sign": {"agree": 2, "disagree": 0}, "on_each_pair's_order": {"agree": 1, "disagree": 0}, "mean_difference": -0.195, "mean_absolute_difference_as_percent_of_the_mean_size": 16.0, "mean_absolute_difference_in_changes_between_members_as_percent_of_their_mean_size": 26.9}, "rev-vdW-DF2 against r²SCAN+rVV10": {"on_each_member's_sign": {"agree": 2, "disagree": 0}, "on_each_pair's_order": {"agree": 1, "disagree": 0}, "mean_difference": -0.055, "mean_absolute_difference_as_percent_of_the_mean_size": 5.3, "mean_absolute_difference_in_changes_between_members_as_percent_of_their_mean_size": 50.0}, "RPBE against r²SCAN+rVV10": {"on_each_member's_sign": {"agree": 2, "disagree": 0}, "on_each_pair's_order": {"agree": 1, "disagree": 0}, "mean_difference": -0.33, "mean_absolute_difference_as_percent_of_the_mean_size": 27.0, "mean_absolute_difference_in_changes_between_members_as_percent_of_their_mean_size": 84.6}}}]}